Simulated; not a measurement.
{"series": "Ions by the loss of F from MHF2, in the gas", "what_changes": "the central atom, M", "about": "These values are gathered from the members' own records, and the series may have further members that aren't given here. A pair of members is compared in the methods that have both. The methods disagree on it if two put it in opposite orders, each by more than any stated margin, and it's otherwise too close to tell if one is within that margin. Signs are counted likewise. A percentage is null where the mean size is within the margin. Agreement between methods doesn't show that they're right.", "quantities": [{"quantity": "the threshold at 0 K of dissociative attachment, with the electron on what is lost, in eV", "methods_and_checks": ["A threshold is the least energy that an electron has to bring for the parts at rest, with no barrier or resonance calculated, and a negative one means that the step gives out energy. Single points in PySCF, in a triple-zeta basis with diffuse functions (quadruple zeta for CCSD(T)), on ωB97X-D3(BJ) structures, with a shared spin–orbit shift and, unless the value is vertical, zero-point energy. A member may never have been made. Each ion has the lowest form that any start reached. Other isomers weren't searched for, and may lie lower. Thresholds of attachment aren't checked against measurements."], "members": [{"member": "e⁻ + TiHF2 → TiHF + F⁻", "ωB97M-V": 2.99, "PBE0-D3(BJ)": 3.02, "r²SCAN-D4": 3.18, "B2GP-PLYP-D3(BJ)": 3.02, "CCSD(T)": 3.2}, {"member": "e⁻ + ZrHF2 → ZrHF + F⁻", "ωB97M-V": 3.6, "PBE0-D3(BJ)": 3.54, "r²SCAN-D4": 3.6, "B2GP-PLYP-D3(BJ)": 3.62, "CCSD(T)": 3.67}, {"member": "e⁻ + HfHF2 → HfHF + F⁻", "note": "In ωB97M-V, HfHF is a mixture of spins (⟨S²⟩ is 0.15, against 0.00 for a pure singlet), and no energy is corrected for that.", "ωB97M-V": 3.62, "PBE0-D3(BJ)": 3.75, "r²SCAN-D4": 3.89, "B2GP-PLYP-D3(BJ)": 3.75, "CCSD(T)": 3.62}, {"member": "e⁻ + TaHF2 → TaHF + F⁻", "note": "The singlet of TaHF2 lies too close to its triplet to be sure of its spin. The doublet of TaHF lies too close to its quartet to be sure of its spin.", "ωB97M-V": 3.6, "PBE0-D3(BJ)": 3.57, "r²SCAN-D4": 3.7, "B2GP-PLYP-D3(BJ)": 3.62, "CCSD(T)": 3.59}, {"member": "e⁻ + MoHF2 → MoHF + F⁻", "ωB97M-V": 2.04, "PBE0-D3(BJ)": 2.01, "r²SCAN-D4": 2.08, "B2GP-PLYP-D3(BJ)": 2.01, "CCSD(T)": 2.02}, {"member": "e⁻ + WHF2 → WHF + F⁻", "note": "The doublet of WHF2 lies too close to its quartet to be sure of its spin.", "ωB97M-V": 2.55, "PBE0-D3(BJ)": 2.53, "r²SCAN-D4": 2.62, "B2GP-PLYP-D3(BJ)": 2.55, "CCSD(T)": 2.5}, {"member": "e⁻ + RuHF2 → RuHF + F⁻", "note": "The triplet of RuHF lies too close to its quintet to be sure of its spin.", "ωB97M-V": 1.46, "PBE0-D3(BJ)": 1.53, "r²SCAN-D4": 1.77, "B2GP-PLYP-D3(BJ)": 1.42, "CCSD(T)": 1.44}, {"member": "e⁻ + CoHF2 → CoHF + F⁻", "note": "In the reference determinant of CCSD(T), CoHF2 is a mixture of spins (⟨S²⟩ is 2.26, against 2.00 for a pure triplet), which makes CCSD(T) and B2GP-PLYP-D3(BJ) less sure.", "ωB97M-V": 0.23, "PBE0-D3(BJ)": 0.35, "r²SCAN-D4": 0.92, "B2GP-PLYP-D3(BJ)": -0.03, "CCSD(T)": 0.44}, {"member": "e⁻ + RhHF2 → RhHF + F⁻", "ωB97M-V": 0.5, "PBE0-D3(BJ)": 0.7, "r²SCAN-D4": 1.02, "B2GP-PLYP-D3(BJ)": 0.5, "CCSD(T)": 0.62}, {"member": "e⁻ + IrHF2 → IrHF + F⁻", "note": "The quartet of IrHF lies too close to its doublet to be sure of its spin.", "ωB97M-V": 1.36, "PBE0-D3(BJ)": 1.51, "r²SCAN-D4": 1.77, "B2GP-PLYP-D3(BJ)": 1.37, "CCSD(T)": 1.42}, {"member": "e⁻ + BHF2 → BHF + F⁻", "ωB97M-V": 4.11, "PBE0-D3(BJ)": 4.01, "r²SCAN-D4": 3.96, "B2GP-PLYP-D3(BJ)": 4.0, "CCSD(T)": 4.07}, {"member": "e⁻ + AlHF2 → AlHF + F⁻", "ωB97M-V": 3.45, "PBE0-D3(BJ)": 3.28, "r²SCAN-D4": 3.34, "B2GP-PLYP-D3(BJ)": 3.38, "CCSD(T)": 3.48}, {"member": "e⁻ + GaHF2 → GaHF + F⁻", "ωB97M-V": 2.07, "PBE0-D3(BJ)": 2.05, "r²SCAN-D4": 2.08, "B2GP-PLYP-D3(BJ)": 2.11, "CCSD(T)": 2.2}, {"member": "e⁻ + InHF2 → InHF + F⁻", "ωB97M-V": 1.44, "PBE0-D3(BJ)": 1.38, "r²SCAN-D4": 1.41, "B2GP-PLYP-D3(BJ)": 1.36, "CCSD(T)": 1.47}, {"member": "e⁻ + CHF2 → CHF + F⁻", "ωB97M-V": 1.45, "PBE0-D3(BJ)": 1.88, "r²SCAN-D4": 1.83, "B2GP-PLYP-D3(BJ)": 1.55, "CCSD(T)": 1.41}, {"member": "e⁻ + SiHF2 → SiHF + F⁻", "ωB97M-V": 1.71, "PBE0-D3(BJ)": 2.01, "r²SCAN-D4": 2.21, "B2GP-PLYP-D3(BJ)": 1.89, "CCSD(T)": 1.84}, {"member": "e⁻ + GeHF2 → GeHF + F⁻", "ωB97M-V": 0.43, "PBE0-D3(BJ)": 0.6, "r²SCAN-D4": 0.76, "B2GP-PLYP-D3(BJ)": 0.5, "CCSD(T)": 0.48}, {"member": "e⁻ + SnHF2 → SnHF + F⁻", "ωB97M-V": 0.15, "PBE0-D3(BJ)": 0.25, "r²SCAN-D4": 0.42, "B2GP-PLYP-D3(BJ)": 0.08, "CCSD(T)": 0.14}, {"member": "e⁻ + PHF2 → PHF + F⁻", "ωB97M-V": 1.91, "PBE0-D3(BJ)": 1.8, "r²SCAN-D4": 1.8, "B2GP-PLYP-D3(BJ)": 1.76, "CCSD(T)": 1.85}, {"member": "e⁻ + AsHF2 → AsHF + F⁻", "ωB97M-V": 1.28, "PBE0-D3(BJ)": 1.27, "r²SCAN-D4": 1.3, "B2GP-PLYP-D3(BJ)": 1.23, "CCSD(T)": 1.32}, {"member": "e⁻ + SbHF2 → SbHF + F⁻", "ωB97M-V": 1.27, "PBE0-D3(BJ)": 1.28, "r²SCAN-D4": 1.34, "B2GP-PLYP-D3(BJ)": 1.26, "CCSD(T)": 1.36}], "agreement": {"margin": 0.05, "all methods": {"on_each_member's_sign": {"agree": 20, "disagree": 0, "too_close_to_tell": 1}, "on_each_pair's_order": {"agree": 189, "disagree": 9, "too_close_to_tell": 12}}, "PBE0-D3(BJ) against ωB97M-V": {"on_each_member's_sign": {"agree": 21, "disagree": 0}, "on_each_pair's_order": {"agree": 196, "disagree": 3, "too_close_to_tell": 11}, "mean_difference": 0.0524, "mean_absolute_difference_as_percent_of_the_mean_size": 5.6, "mean_absolute_difference_in_changes_between_members_as_percent_of_their_mean_size": 11.5}, "r²SCAN-D4 against ωB97M-V": {"on_each_member's_sign": {"agree": 21, "disagree": 0}, "on_each_pair's_order": {"agree": 193, "disagree": 5, "too_close_to_tell": 12}, "mean_difference": 0.18, "mean_absolute_difference_as_percent_of_the_mean_size": 11.1, "mean_absolute_difference_in_changes_between_members_as_percent_of_their_mean_size": 19.2}, "B2GP-PLYP-D3(BJ) against ωB97M-V": {"on_each_member's_sign": {"agree": 20, "disagree": 0, "too_close_to_tell": 1}, "on_each_pair's_order": {"agree": 197, "disagree": 2, "too_close_to_tell": 11}, "mean_difference": -0.0129, "mean_absolute_difference_as_percent_of_the_mean_size": 3.6, "mean_absolute_difference_in_changes_between_members_as_percent_of_their_mean_size": 7.7}, "CCSD(T) against ωB97M-V": {"on_each_member's_sign": {"agree": 21, "disagree": 0}, "on_each_pair's_order": {"agree": 196, "disagree": 0, "too_close_to_tell": 14}, "mean_difference": 0.0438, "mean_absolute_difference_as_percent_of_the_mean_size": 3.4, "mean_absolute_difference_in_changes_between_members_as_percent_of_their_mean_size": 6.5}}}, {"quantity": "the threshold at 0 K of dissociative ionisation, in eV", "methods_and_checks": ["A threshold is the least energy that an electron has to bring for the parts at rest, with no barrier or resonance calculated, and a negative one means that the step gives out energy. Single points in PySCF, in a triple-zeta basis with diffuse functions (quadruple zeta for CCSD(T)), on ωB97X-D3(BJ) structures, with a shared spin–orbit shift and, unless the value is vertical, zero-point energy. A member may never have been made. Each ion has the lowest form that any start reached. Other isomers weren't searched for, and may lie lower. The check that follows covers only the members that are marked as within it. On 16 measured thresholds of dissociative ionisation (of halomethanes, three hydrides and three carbonyls), ωB97M-V is off by a mean of 0.25 eV (2.1%), which passes the limit of 3% that was set beforehand, as do its trends."], "members": [{"member": "e⁻ + TiHF2 → TiHF⁺ + F + 2 e⁻", "ωB97M-V": 13.94, "PBE0-D3(BJ)": 13.89, "r²SCAN-D4": 14.11, "B2GP-PLYP-D3(BJ)": 14.02, "CCSD(T)": 14.16}, {"member": "e⁻ + ZrHF2 → ZrHF⁺ + F + 2 e⁻", "ωB97M-V": 13.88, "PBE0-D3(BJ)": 13.84, "r²SCAN-D4": 14.02, "B2GP-PLYP-D3(BJ)": 13.99, "CCSD(T)": 14.06}, {"member": "e⁻ + HfHF2 → HfHF⁺ + F + 2 e⁻", "ωB97M-V": 14.17, "PBE0-D3(BJ)": 14.09, "r²SCAN-D4": 14.28, "B2GP-PLYP-D3(BJ)": 14.19, "CCSD(T)": 14.22}, {"member": "e⁻ + TaHF2 → TaHF⁺ + F + 2 e⁻", "note": "The singlet of TaHF2 lies too close to its triplet to be sure of its spin.", "ωB97M-V": 14.45, "PBE0-D3(BJ)": 14.39, "r²SCAN-D4": 14.55, "B2GP-PLYP-D3(BJ)": 14.47, "CCSD(T)": 14.5}, {"member": "e⁻ + MoHF2 → MoHF⁺ + F + 2 e⁻", "ωB97M-V": 13.82, "PBE0-D3(BJ)": 13.81, "r²SCAN-D4": 14.07, "B2GP-PLYP-D3(BJ)": 13.88, "CCSD(T)": 13.96}, {"member": "e⁻ + WHF2 → WHF⁺ + F + 2 e⁻", "note": "The doublet of WHF2 lies too close to its quartet to be sure of its spin.", "ωB97M-V": 14.15, "PBE0-D3(BJ)": 14.1, "r²SCAN-D4": 14.23, "B2GP-PLYP-D3(BJ)": 14.15, "CCSD(T)": 14.14}, {"member": "e⁻ + RuHF2 → RuHF⁺ + F + 2 e⁻", "ωB97M-V": 13.69, "PBE0-D3(BJ)": 13.66, "r²SCAN-D4": 13.88, "B2GP-PLYP-D3(BJ)": 13.72, "CCSD(T)": 13.77}, {"member": "e⁻ + CoHF2 → CoHF⁺ + F + 2 e⁻", "note": "In the reference determinant of CCSD(T), CoHF2 is a mixture of spins (⟨S²⟩ is 2.26, against 2.00 for a pure triplet), which makes CCSD(T) and B2GP-PLYP-D3(BJ) less sure. In ωB97M-V, CoHF⁺ is a mixture of spins (⟨S²⟩ is 2.19, against 2.00 for a pure triplet), and no energy is corrected for that.", "ωB97M-V": 14.08, "PBE0-D3(BJ)": 14.02, "r²SCAN-D4": 14.36, "B2GP-PLYP-D3(BJ)": 14.05, "CCSD(T)": 14.19}, {"member": "e⁻ + IrHF2 → IrHF⁺ + F + 2 e⁻", "ωB97M-V": 14.08, "PBE0-D3(BJ)": 14.06, "r²SCAN-D4": 14.36, "B2GP-PLYP-D3(BJ)": 14.14, "CCSD(T)": 14.16}, {"member": "e⁻ + BHF2 → BHF⁺ + F + 2 e⁻", "ωB97M-V": 15.27, "PBE0-D3(BJ)": 15.33, "r²SCAN-D4": 15.41, "B2GP-PLYP-D3(BJ)": 15.28, "CCSD(T)": 15.32}, {"member": "e⁻ + AlHF2 → AlHF⁺ + F + 2 e⁻", "ωB97M-V": 14.41, "PBE0-D3(BJ)": 14.36, "r²SCAN-D4": 14.53, "B2GP-PLYP-D3(BJ)": 14.46, "CCSD(T)": 14.54}, {"member": "e⁻ + GaHF2 → GaHF⁺ + F + 2 e⁻", "ωB97M-V": 13.32, "PBE0-D3(BJ)": 13.26, "r²SCAN-D4": 13.45, "B2GP-PLYP-D3(BJ)": 13.37, "CCSD(T)": 13.47}, {"member": "e⁻ + InHF2 → InHF⁺ + F + 2 e⁻", "ωB97M-V": 12.44, "PBE0-D3(BJ)": 12.32, "r²SCAN-D4": 12.49, "B2GP-PLYP-D3(BJ)": 12.42, "CCSD(T)": 12.51}, {"member": "e⁻ + SiHF2 → SiHF⁺ + F + 2 e⁻", "ωB97M-V": 14.49, "PBE0-D3(BJ)": 14.55, "r²SCAN-D4": 14.71, "B2GP-PLYP-D3(BJ)": 14.57, "CCSD(T)": 14.68}, {"member": "e⁻ + GeHF2 → GeHF⁺ + F + 2 e⁻", "ωB97M-V": 13.5, "PBE0-D3(BJ)": 13.48, "r²SCAN-D4": 13.66, "B2GP-PLYP-D3(BJ)": 13.54, "CCSD(T)": 13.64}, {"member": "e⁻ + SnHF2 → SnHF⁺ + F + 2 e⁻", "ωB97M-V": 12.85, "PBE0-D3(BJ)": 12.75, "r²SCAN-D4": 12.93, "B2GP-PLYP-D3(BJ)": 12.79, "CCSD(T)": 12.91}, {"member": "e⁻ + PHF2 → PHF⁺ + F + 2 e⁻", "ωB97M-V": 14.47, "PBE0-D3(BJ)": 14.55, "r²SCAN-D4": 14.7, "B2GP-PLYP-D3(BJ)": 14.48, "CCSD(T)": 14.52}, {"member": "e⁻ + AsHF2 → AsHF⁺ + F + 2 e⁻", "ωB97M-V": 13.79, "PBE0-D3(BJ)": 13.82, "r²SCAN-D4": 14.0, "B2GP-PLYP-D3(BJ)": 13.8, "CCSD(T)": 13.86}, {"member": "e⁻ + SbHF2 → SbHF⁺ + F + 2 e⁻", "ωB97M-V": 13.27, "PBE0-D3(BJ)": 13.24, "r²SCAN-D4": 13.43, "B2GP-PLYP-D3(BJ)": 13.25, "CCSD(T)": 13.32}], "agreement": {"margin": 0.05, "all methods": {"on_each_member's_sign": {"agree": 19, "disagree": 0}, "on_each_pair's_order": {"agree": 151, "disagree": 4, "too_close_to_tell": 16}}, "PBE0-D3(BJ) against ωB97M-V": {"on_each_member's_sign": {"agree": 19, "disagree": 0}, "on_each_pair's_order": {"agree": 158, "disagree": 0, "too_close_to_tell": 13}, "mean_difference": -0.0289, "mean_absolute_difference_as_percent_of_the_mean_size": 0.4, "mean_absolute_difference_in_changes_between_members_as_percent_of_their_mean_size": 8.3}, "r²SCAN-D4 against ωB97M-V": {"on_each_member's_sign": {"agree": 19, "disagree": 0}, "on_each_pair's_order": {"agree": 156, "disagree": 4, "too_close_to_tell": 11}, "mean_difference": 0.163, "mean_absolute_difference_as_percent_of_the_mean_size": 1.2, "mean_absolute_difference_in_changes_between_members_as_percent_of_their_mean_size": 11.0}, "B2GP-PLYP-D3(BJ) against ωB97M-V": {"on_each_member's_sign": {"agree": 19, "disagree": 0}, "on_each_pair's_order": {"agree": 158, "disagree": 0, "too_close_to_tell": 13}, "mean_difference": 0.0263, "mean_absolute_difference_as_percent_of_the_mean_size": 0.3, "mean_absolute_difference_in_changes_between_members_as_percent_of_their_mean_size": 6.8}, "CCSD(T) against ωB97M-V": {"on_each_member's_sign": {"agree": 19, "disagree": 0}, "on_each_pair's_order": {"agree": 156, "disagree": 0, "too_close_to_tell": 15}, "mean_difference": 0.0979, "mean_absolute_difference_as_percent_of_the_mean_size": 0.7, "mean_absolute_difference_in_changes_between_members_as_percent_of_their_mean_size": 9.4}}}, {"quantity": "the threshold at 0 K of dissociative attachment, with the electron on what remains, in eV", "methods_and_checks": ["A threshold is the least energy that an electron has to bring for the parts at rest, with no barrier or resonance calculated, and a negative one means that the step gives out energy. Single points in PySCF, in a triple-zeta basis with diffuse functions (quadruple zeta for CCSD(T)), on ωB97X-D3(BJ) structures, with a shared spin–orbit shift and, unless the value is vertical, zero-point energy. A member may never have been made. Each ion has the lowest form that any start reached. Other isomers weren't searched for, and may lie lower. Thresholds of attachment aren't checked against measurements."], "members": [{"member": "e⁻ + TiHF2 → TiHF⁻ + F", "note": "The quartet of TiHF⁻ lies too close to its doublet to be sure of its spin. In ωB97M-V, TiHF⁻ is a mixture of spins (⟨S²⟩ is 1.05, against 0.75 for a pure doublet), and no energy is corrected for that.", "ωB97M-V": 5.65, "PBE0-D3(BJ)": 5.59, "r²SCAN-D4": 5.81, "B2GP-PLYP-D3(BJ)": 5.82, "CCSD(T)": 5.79}, {"member": "e⁻ + ZrHF2 → ZrHF⁻ + F", "note": "In the reference determinant of CCSD(T), ZrHF⁻ is a mixture of spins (⟨S²⟩ is 0.93, against 0.75 for a pure doublet), which makes CCSD(T) and B2GP-PLYP-D3(BJ) less sure.", "ωB97M-V": 6.1, "PBE0-D3(BJ)": 6.02, "r²SCAN-D4": 6.14, "B2GP-PLYP-D3(BJ)": 6.23, "CCSD(T)": 6.03}, {"member": "e⁻ + HfHF2 → HfHF⁻ + F", "ωB97M-V": 6.3, "PBE0-D3(BJ)": 6.26, "r²SCAN-D4": 6.47, "B2GP-PLYP-D3(BJ)": 6.42, "CCSD(T)": 6.23}, {"member": "e⁻ + TaHF2 → TaHF⁻ + F", "note": "The singlet of TaHF2 lies too close to its triplet to be sure of its spin. In the reference determinant of B2GP-PLYP-D3(BJ), TaHF⁻ is a mixture of spins (⟨S²⟩ is 2.18, against 2.00 for a pure triplet), which makes B2GP-PLYP-D3(BJ) less sure.", "ωB97M-V": 5.76, "PBE0-D3(BJ)": 5.85, "r²SCAN-D4": 6.12, "B2GP-PLYP-D3(BJ)": 5.9, "CCSD(T)": 5.72}, {"member": "e⁻ + MoHF2 → MoHF⁻ + F", "ωB97M-V": 4.16, "PBE0-D3(BJ)": 3.97, "r²SCAN-D4": 4.14, "B2GP-PLYP-D3(BJ)": 4.14, "CCSD(T)": 4.03}, {"member": "e⁻ + WHF2 → WHF⁻ + F", "note": "The methods disagree on the spin of WHF⁻: the sextet is lower in PBE0-D3(BJ) and r²SCAN-D4, by up to 0.13 eV. The relaxed WHF⁻ is taken as the quartet in every method. The doublet of WHF2 lies too close to its quartet to be sure of its spin.", "ωB97M-V": 4.64, "PBE0-D3(BJ)": 4.75, "r²SCAN-D4": 4.97, "B2GP-PLYP-D3(BJ)": 4.78, "CCSD(T)": 4.59}, {"member": "e⁻ + RuHF2 → RuHF⁻ + F", "ωB97M-V": 2.83, "PBE0-D3(BJ)": 3.0, "r²SCAN-D4": 3.28, "B2GP-PLYP-D3(BJ)": 2.85, "CCSD(T)": 2.88}, {"member": "e⁻ + CoHF2 → CoHF⁻ + F", "note": "In the reference determinant of CCSD(T), CoHF2 is a mixture of spins (⟨S²⟩ is 2.26, against 2.00 for a pure triplet), which makes CCSD(T) and B2GP-PLYP-D3(BJ) less sure. In the reference determinant of B2GP-PLYP-D3(BJ), CoHF⁻ is a mixture of spins (⟨S²⟩ is 2.42, against 2.00 for a pure triplet), which makes B2GP-PLYP-D3(BJ) less sure.", "ωB97M-V": 1.92, "PBE0-D3(BJ)": 2.03, "r²SCAN-D4": 2.37, "B2GP-PLYP-D3(BJ)": 1.9, "CCSD(T)": 2.21}, {"member": "e⁻ + IrHF2 → IrHF⁻ + F", "ωB97M-V": 2.12, "PBE0-D3(BJ)": 2.22, "r²SCAN-D4": 2.46, "B2GP-PLYP-D3(BJ)": 2.1, "CCSD(T)": 2.12}, {"member": "e⁻ + BHF2 → BHF⁻ + F", "ωB97M-V": 7.06, "PBE0-D3(BJ)": 7.05, "r²SCAN-D4": 7.13, "B2GP-PLYP-D3(BJ)": 7.18, "CCSD(T)": 7.08}, {"member": "e⁻ + AlHF2 → AlHF⁻ + F", "ωB97M-V": 5.42, "PBE0-D3(BJ)": 5.27, "r²SCAN-D4": 5.48, "B2GP-PLYP-D3(BJ)": 5.54, "CCSD(T)": 5.48}, {"member": "e⁻ + GaHF2 → GaHF⁻ + F", "ωB97M-V": 3.67, "PBE0-D3(BJ)": 3.63, "r²SCAN-D4": 3.77, "B2GP-PLYP-D3(BJ)": 3.82, "CCSD(T)": 3.81}, {"member": "e⁻ + InHF2 → InHF⁻ + F", "ωB97M-V": 2.79, "PBE0-D3(BJ)": 2.69, "r²SCAN-D4": 2.82, "B2GP-PLYP-D3(BJ)": 2.75, "CCSD(T)": 2.79}, {"member": "e⁻ + SiHF2 → SiHF⁻ + F", "ωB97M-V": 4.42, "PBE0-D3(BJ)": 4.35, "r²SCAN-D4": 4.53, "B2GP-PLYP-D3(BJ)": 4.56, "CCSD(T)": 4.51}, {"member": "e⁻ + GeHF2 → GeHF⁻ + F", "ωB97M-V": 2.87, "PBE0-D3(BJ)": 2.81, "r²SCAN-D4": 2.94, "B2GP-PLYP-D3(BJ)": 2.95, "CCSD(T)": 2.91}, {"member": "e⁻ + SnHF2 → SnHF⁻ + F", "ωB97M-V": 2.35, "PBE0-D3(BJ)": 2.27, "r²SCAN-D4": 2.43, "B2GP-PLYP-D3(BJ)": 2.33, "CCSD(T)": 2.34}, {"member": "e⁻ + PHF2 → PHF⁻ + F", "ωB97M-V": 4.2, "PBE0-D3(BJ)": 4.09, "r²SCAN-D4": 4.18, "B2GP-PLYP-D3(BJ)": 4.2, "CCSD(T)": 4.17}, {"member": "e⁻ + AsHF2 → AsHF⁻ + F", "ωB97M-V": 3.4, "PBE0-D3(BJ)": 3.34, "r²SCAN-D4": 3.46, "B2GP-PLYP-D3(BJ)": 3.45, "CCSD(T)": 3.44}, {"member": "e⁻ + SbHF2 → SbHF⁻ + F", "ωB97M-V": 3.22, "PBE0-D3(BJ)": 3.16, "r²SCAN-D4": 3.33, "B2GP-PLYP-D3(BJ)": 3.29, "CCSD(T)": 3.31}], "agreement": {"margin": 0.05, "all methods": {"on_each_member's_sign": {"agree": 19, "disagree": 0}, "on_each_pair's_order": {"agree": 163, "disagree": 3, "too_close_to_tell": 5}}, "PBE0-D3(BJ) against ωB97M-V": {"on_each_member's_sign": {"agree": 19, "disagree": 0}, "on_each_pair's_order": {"agree": 167, "disagree": 0, "too_close_to_tell": 4}, "mean_difference": -0.0279, "mean_absolute_difference_as_percent_of_the_mean_size": 2.1, "mean_absolute_difference_in_changes_between_members_as_percent_of_their_mean_size": 6.0}, "r²SCAN-D4 against ωB97M-V": {"on_each_member's_sign": {"agree": 19, "disagree": 0}, "on_each_pair's_order": {"agree": 165, "disagree": 0, "too_close_to_tell": 6}, "mean_difference": 0.155, "mean_absolute_difference_as_percent_of_the_mean_size": 3.8, "mean_absolute_difference_in_changes_between_members_as_percent_of_their_mean_size": 9.2}, "B2GP-PLYP-D3(BJ) against ωB97M-V": {"on_each_member's_sign": {"agree": 19, "disagree": 0}, "on_each_pair's_order": {"agree": 168, "disagree": 0, "too_close_to_tell": 3}, "mean_difference": 0.07, "mean_absolute_difference_as_percent_of_the_mean_size": 2.0, "mean_absolute_difference_in_changes_between_members_as_percent_of_their_mean_size": 4.6}, "CCSD(T) against ωB97M-V": {"on_each_member's_sign": {"agree": 19, "disagree": 0}, "on_each_pair's_order": {"agree": 166, "disagree": 2, "too_close_to_tell": 3}, "mean_difference": 0.0295, "mean_absolute_difference_as_percent_of_the_mean_size": 1.7, "mean_absolute_difference_in_changes_between_members_as_percent_of_their_mean_size": 5.9}}}]}